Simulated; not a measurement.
{"material": "amorphous Si₆₆Zr₁₉La₁₅ oxynitride with 35% N", "nominal_atomic_percent": {"La": 5.69, "N": 21.73, "O": 40.36, "Si": 25.02, "Zr": 7.2}, "how_its_cells_were_made": "The learned potential PET-MAD-S 1.6 cooled 6 melts of about 100 atoms (starting temperature 3500 to 4100 K) at 77 to 91 K/ps, with its pressure corrected to DFT's, to 45% of their starting temperature, and then to 300 K in a few ps. VASP, in r²SCAN+rVV10 without spin, then relaxed each glass's atoms and volume at 0 K. Springs kept the hot anions from pairing. So fast a quench leaves more disorder than a real glass has, and the composition may really crystallise or unmix.", "cell": "Number 2 of 6. One cell's values scatter about the glass's.", "atoms_in_the_cell": {"La": 5, "N": 21, "O": 40, "Si": 25, "Zr": 7}, "structure": {"method": "A learned potential's quench, last relaxed in r²SCAN+rVV10 by our DFT code.", "cubic_cell_side_angstrom": 10.783, "positions_angstrom": {"La": [[6.83, 7.58, 7.13], [8.22, 2.4, 0.91], [1.37, 4.05, 4.3], [10.73, 0.9, 9.53], [7.14, 9.64, 10.52]], "N": [[4.89, 6.3, 7.64], [7.26, 10.04, 7.47], [3.78, 5.16, 2.38], [8.11, 4.81, 7.79], [0.82, 10.7, 3.26], [9.61, 10.52, 5.5], [6.3, 6.49, 4.35], [3.06, 7.02, 9.93], [8.97, 9.37, 2.23], [8.76, 1.71, 7.12], [7.89, 5.2, 10.63], [3.88, 10.73, 3.53], [6.44, 3.23, 9.47], [0.96, 8.47, 1.34], [8.59, 7.33, 8.85], [3.34, 9.18, 1.3], [0.44, 8.32, 5.04], [1.84, 10.24, 6.19], [4.73, 2.49, 3.25], [1.43, 0.54, 0.57], [10.06, 9.65, 7.73]], "O": [[10.24, 1.73, 2.06], [10.39, 3.92, 6.49], [4.57, 9.98, 6.78], [2.88, 1.5, 7.83], [5.94, 3.84, 1.19], [3.27, 4.11, 7.79], [6.93, 9.81, 4.57], [2.35, 7.04, 3.12], [0.63, 1.67, 6.93], [0.56, 7.55, 8.81], [3.41, 8.29, 5.08], [6.09, 10.13, 2.07], [8.03, 5.21, 2.51], [5.53, 3.92, 6.47], [9.62, 6.89, 1.11], [5.89, 0.91, 0.09], [1.22, 5.01, 0.59], [6.11, 1.25, 5.87], [5.65, 8.14, 9.28], [3.9, 2.5, 9.93], [9.72, 6.49, 6.33], [8.27, 4.63, 5.12], [2.73, 1.88, 5.17], [1.44, 3.23, 9.33], [2.1, 2.19, 2.7], [5.59, 1.25, 8.23], [9.8, 9.1, 10.39], [10.36, 2.28, 4.61], [10.33, 5.22, 9.31], [10.16, 3.05, 10.64], [3.45, 5.23, 5.46], [5.16, 5.66, 10.29], [1.94, 9.53, 9.67], [7.08, 7.43, 1.3], [7.79, 1.44, 3.12], [2.77, 8.18, 7.57], [0.08, 5.73, 4.06], [8.73, 7.15, 4.12], [4.97, 8.22, 3.02], [8.6, 0.72, 10.27]], "Si": [[10.03, 8.51, 1.2], [4.52, 9.65, 2.33], [0.14, 9.61, 6.12], [3.19, 9.17, 6.41], [0.41, 4.19, 10.22], [8.76, 5.66, 9.16], [8.75, 10.71, 6.97], [4.64, 6.84, 9.24], [6.3, 4.57, 10.49], [5.88, 0.13, 7.04], [2.08, 1.11, 6.47], [8.15, 6.23, 1.19], [9.93, 8.34, 8.89], [2.08, 8.04, 9.01], [0.96, 1.1, 2.06], [4.31, 4.94, 6.84], [3.34, 1.54, 3.61], [7.74, 5.74, 4.05], [4.74, 3.84, 2.29], [1.94, 9.71, 0.54], [9.15, 4.97, 6.48], [10.08, 2.29, 6.19], [5.41, 1.89, 9.75], [10.25, 6.99, 4.84], [2.89, 2.88, 8.72]], "Zr": [[6.14, 0.76, 3.87], [9.55, 0.26, 3.48], [2.4, 6.55, 1.13], [1.92, 9.03, 3.54], [6.95, 2.99, 7.44], [4.2, 6.56, 4.02], [7.11, 8.43, 3.18]]}}, "density": {"method": "The volume that VASP's r²SCAN+rVV10 gave after the learned potential's quench.", "known_error": "It was 4% from the measured density (root mean square) in 45 oxide glasses and dense films.", "g_per_cm3": 3.93}, "thermal_conductivity": {"method": "Calculated by the harmonic theory of Allen and Feldman, in r²SCAN+rVV10 without spin, by our plane-wave PAW DFT code. That relaxed the cell's atoms again at its volume, to 0.003 eV/Å, and found its force constants by perturbation theory, at 500 eV and Γ. They were interpolated to 4×4×4 wavevectors, with the long-ranged forces of the Born charges. A mode's diffusivity sums its couplings to the others by the heat flux, and we gave that sum's delta function a Gaussian's standard deviation of 1.5 meV, which is four spacings of the lower half of the modes. The modes have Bose–Einstein statistics, and the structure is frozen at every temperature. Anharmonicity, the long free paths of sound waves, any electrons' heat and a film's interfaces are left out.", "known_error": "It usually reads low, and it failed its check on films. For about 55 bulk oxide glasses at room temperature, it gave a median 0.8 of the measured value, and 0.65 to 1.1 for eight in ten. About a quarter of those were measured as diffusivities, which we multiplied by our own heat capacities. For 19 oxide and nitride films the median was 0.8 too, but that range was 0.5 to 1.6, and it predicted the changes between one laboratory's films no better than assuming none. In–Zn and In–Ga–Zn oxides read 0.45 to 0.75, and no oxide of Hf or Zr could be checked. Other temperatures are nearly unchecked, and the cold values can be much lower still, as Si₃N₄'s was at 100 K.", "at_300_k_w_per_m_k": 0.853, "along_x_y_and_z_at_300_k_w_per_m_k": [0.963, 0.81, 0.786], "by_temperature_w_per_m_k": {"100 K": 0.384, "150 K": 0.56, "200 K": 0.688, "250 K": 0.782, "300 K": 0.853, "400 K": 0.949, "500 K": 1.01, "600 K": 1.04}}, "dielectric_response": {"method": "Perturbation theory in r²SCAN+rVV10 by our DFT code, on a shifted 2×2×2 mesh, with the ions' part from the harmonic modes at Γ. One soft mode can dominate that part in a cell.", "known_error": "These weren't themselves checked against measurements. In 356 oxide cells both constants were a median 2% above those of a method in VASP, whose static constant erred by about 25% against measured oxides. That one was 1.6 to 1.8 times too high for five of nine films with much La or Zr, and only 0.4 to 0.6 of the four highest measured constants, those of Nb₂O₅, SrTa₂O₆, LaLuO₃ and a bismuth borate.", "electronic_dielectric_constant": 3.76, "static_dielectric_constant": 13.4, "mean_born_charges_e": {"La": 4.04, "N": -2.49, "O": -2.09, "Si": 3.33, "Zr": 4.68}}, "run_times": ["r²SCAN+rVV10 relaxation, perturbation theory with a field and Allen–Feldman sums in our DFT code (98 atoms): 401 s on 16 vCPUs (AMD EPYC)."]}